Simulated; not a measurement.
{"formula": "BaAu5Ga2", "space_group": "Immm", "property": "Bader charges", "method": {"name": "r²SCAN, with Bader's analysis of the density", "program": "our DFT code", "known_error": "In our tests on over 100 crystals, our DFT code's and VASP's mean charges of an element differed by 0.01 e in the median, and by about 0.3 e at most, in perchlorates, where our DFT code's match a calculation with all the electrons."}, "notes": ["Sites are numbered by element in the order of the structure's list, and are given only where an element's atoms differ by 0.05 e or more.", "A Bader charge is not an oxidation state: in a salt it's usually smaller, and in an alloy it also counts how the atoms share the space.", "Our own script averages the atoms' charges, and gives any maximum of the density on a bond between two like atoms of a non-metal or metalloid to those atoms.", "Electrons between the atoms, as in an electride, count as an atom's unless the density has a maximum there.", "The values leave out spin–orbit coupling."], "caution": "The crystal's structure or ground state is in some doubt; see the notes after the results.", "structure": {"cell": {"a": 4.45, "b": 7.16, "c": 10.689}, "sites": [["Ba", "2a", 0, 0, 0], ["Au", "2d", 0.5, 0, 0.5], ["Au", "8l", 0, 0.1952, 0.3583], ["Ga", "4j", 0.5, 0, 0.2597]], "relaxed_in": "r²SCAN", "starting_structure": "a calculated one from the Alexandria database"}, "values": {"mean_charges_e": {"Ba": 1.39, "Au": -0.51, "Ga": 0.59}, "charges_of_unlike_sites_e": {"Au1": -0.43, "Au2": -0.54}, "mean_basin_volumes_Å3": {"Ba": 25.3, "Au": 23.2, "Ga": 14.4}}, "ground_state": {"method": "r²SCAN", "program": "our DFT code", "energy_above_hull_meV_per_atom": 81, "magnetic_order": "none"}, "notes_on_the_results": {"notes": ["The remaining notes are on the crystal's structure and ground state.", "The crystal lies 81 meV per atom above another structure of this formula, one built by analogy with a form of BaAu₅Ge₂, in space group Pnma."]}, "run_times": {"this_property": ["Our DFT code, r²SCAN single point with Bader charges (8 atoms, 540 k-points): 27 s on 4 vCPUs (AMD EPYC)."]}}